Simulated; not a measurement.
{"formula": "BaNi9As5", "space_group": "P6_3/mmc", "property": "dilute substitutional solute", "of": {"solute": "Co"}, "method": {"name": "r²SCAN supercell, relaxed in a fixed cell and corrected for its strain", "program": "dft", "known_error": "In pure non-magnetic metals, plain r²SCAN missed 22 measured heats of solution by 0.13 eV on average and up to 0.5, 32 changes of volume by 0.6 Å³ and up to 3.8, with transition metals' the worst, and 18 bindings with a vacancy by 0.07 eV and up to 0.2, and all three heats at saturation were 0.3 to 0.7 eV too high; no compound was checked."}, "notes": ["One atom of Co took the place of one of Ni or As or Ba in a supercell of 90 atoms that repeats every 11.2 Å, and the atoms were relaxed in the fixed cell. Each of five unlike sites was calculated.", "An element's sites are numbered in the order in which the structure lists them."], "caution": "Some of these results are doubtful; see the notes after them.", "values": {"replaces": "Ni", "site": ["Ni", "6h", 0.2089, 0.4178, 0.25], "heat_of_solution_from_its_element_eV": 0.05, "chemical_potential_of_the_replaced_atom_for_that_heat_from_its_element_eV": -0.41, "heat_of_solution_at_saturation_eV": 0.14, "change_of_volume_Å3_per_solute_atom": -0.4, "solute_moment_μB": 0.9}, "structure": {"cell": {"a": 6.7, "c": 11.204}, "sites": [["Ba", "2a", 0, 0, 0], ["Ni", "6h", 0.2089, 0.4178, 0.25], ["Ni", "12k", 0.4645, 0.929, 0.6069], ["As", "4f", "1/3", "2/3", 0.0603], ["As", "6h", 0.8272, 0.6544, 0.25]], "relaxed_in": "r²SCAN", "starting_structure": "a calculated one from the Materials Project"}, "ground_state": {"method": "r²SCAN", "program": "dft", "energy_above_hull_meV_per_atom": 0, "magnetic_order": "none"}, "notes_on_the_results": {"notes": ["Its heat of solution on Ni1 is 0.05 eV, counted from ferromagnetic fcc Co (space group Fm-3m, lower in r²SCAN than its usual form). That is for the growth of the host that favours the solute most, with a chemical potential, counted from the element at 0 K, of −0.41 eV for Ni, in equilibrium with solid Ba₃As₄ (structure by analogy) and solid NiAs₂ from the Materials Project. The heat would be 0.10 eV on Ni2, 1.45 eV on As1, 1.62 eV on As2 and 2.02 eV on Ba, in the growth that favours each. So those differences needn't be site preferences. The Co prefers the site of Ni1 to that of As1 by 2.33 eV where the host is grown poorest in Ni, the site of Ni1 to that of As1 by 0.99 eV where it is poorest in As, and the site of Ni1 to that of As1 by 1.47 eV where it is poorest in Ba. At saturation the heat on Ni1 is 0.14 eV, with chemical potentials, counted from the elements at 0 K, of 0.00 eV for Co and −0.31 eV for Ni, in equilibrium with elemental Co, solid CoAs₂ from the Materials Project and solid BaCoNiAs₂ from OQMD. That heat depends on how stable solid BaCoNiAs₂ really is, for which only a predicted structure was used. The higher the heat at saturation, the less dissolves. r²SCAN puts the magnetic metal Co too low in energy beside many of its compounds, so a heat that is counted from it may be some tenths of an eV too high, above all where the solute loses its moment.", "With the Co on Ni1, relaxing moves the nearest atoms: 4 As by 0.02 Å inwards; 6 Ni by 0.01 Å outwards. The Co stays on the site, and as nearest neighbours has 4 As at 2.23 to 2.54 Å and 6 Ni at 2.49 to 2.61 Å. By the cell's stress and the host's bulk modulus, each atom of Co would shrink the crystal by 0.4 Å³, or 3% of a mean atom's volume. The Co has a moment of 0.92 μB. A real solute's may fluctuate or be screened, which this calculation can't show, and its size and heat depend on it. The cell has a net moment of 1.15 μB, along the solute's.", "On Ni2 the Co would change the volume by +0.4 Å³, has a moment of 1.31 μB, and has 4 As at 2.33 to 2.44 Å and 5 Ni at 2.56 to 2.64 Å. On As1 it would change the volume by −0.3 Å³, has a moment of 2.26 μB, and has 9 Ni at 2.39 to 2.47 Å. On As2 it would change the volume by +0.2 Å³, has a moment of 2.15 μB, and has 6 Ni at 2.33 Å. On Ba it would change the volume by −2.1 Å³, ends 1.60 Å off the site, has a moment of 1.94 μB, and has 1 As at 2.44 Å and 5 Ni at 2.47 to 2.66 Å.", "No site between the atoms was calculated. Each cell was relaxed again after the Co had been pushed 0.3 Å off its place, so that no symmetry could hold it. That lowered the cell's energy by 1.19 eV for the lone Co on Ba, and the results above are for that form. A lower form may still have been missed. Zero-point motion and the entropy of vibrations are left out."]}, "run_times": {"this_property": ["Choice of a supercell: 1 s on 16 vCPUs (Intel Xeon).", "r²SCAN single point, 14 runs: from 36 s (30 atoms, 375 k-points) to 27 min (90 atoms, 5×5×5 k-mesh, spin-polarised) on 16 vCPUs, summing to 1.8 h.", "r²SCAN single point (90 atoms, 5×5×5 k-mesh, spin-polarised): 48 min on 32 vCPUs (Intel Xeon).", "r²SCAN relaxation in a fixed cell, 21 runs (90 atoms, 3×3×3 k-mesh): from 69 s (4 steps) to 67 min (spin-polarised, 12 steps) on 16 vCPUs, summing to 3.3 h.", "Together these used 107 vCPU-hours.", "Its runs, timed or not, include those on the perfect crystal, but not any shared ones behind its elements' energies and its competing phases."]}}